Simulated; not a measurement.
{"material": "Al(111) on Nb₂O₅(111) (B-type pentoxide structure)", "family": "metal films on ceramics with which they would react", "design": {"metal": "Al(111)", "substrate": "Nb2O5(111)"}, "interface": "Al(111) on Nb₂O₅(111) (B-type pentoxide structure)", "metal_structure": "fcc", "model": "A clean film on a clean face, at 0 K. It is strained to a common cell with at least six of its atoms to a layer, and never to a smaller one or a multiple of that, even where the two lattices match, so it usually meets the face at many different sites. The work of adhesion is the work to part them, or twice the metal's surface energy if that is less. The contact angle follows from it by the Young–Dupré equation.", "method": "r²SCAN+rVV10 with PAW at 450 eV, in the DFT code. The learned potential PET-MAD searched for the face's reconstruction and the film's placing, and DFT relaxed the lowest that it found, with the ceramic's lower half held and the film's outer layers rigid. There is no dipole correction. Each material's crystal and surface energy, and an insulator's band edges, were calculated once beforehand, and aren't among this design's timed runs.", "check_against_measurements": {"summary": "This method failed its check. On 45 pairs that would react, changes in the work of adhesion were 1.3 J/m² from those of liquid drops, mostly read at second hand, where 0.45 was allowed and predicting none gives 0.94. Under half of the large changes had the right sign. The drops' works were divided by 0.78, for temperature. A real drop lies on the products of its reaction, while this film lies on the unreacted crystal. The angle was not scored, and the height and any barrier are unchecked.", "properties": {}}, "warnings": ["A barrier below about 1 eV may be no barrier at all, since r²SCAN's Fermi level stops near its own conduction edge, which lies up to 0.8 eV below HSE06's.", "There is no Hubbard U, and no spin unless the metal is a magnet, so electrons that pass to the oxide's cations are poorly described."], "work_of_adhesion_J_per_m2": 1.04, "work_to_part_J_per_m2": 1.04, "work_to_part_before_sides_relax_J_per_m2": 2.22, "work_to_part_by_PET_MAD_J_per_m2": 0.88, "given_back_as_sides_relax_J_per_m2": {"film": 0.14, "ceramic": 1.04}, "contact_angle_degrees": 90, "metal_surface_energy_J_per_m2": 1.03, "ceramic_surface_energy_mean_of_both_faces_J_per_m2": 0.99, "first_layer_above_highest_ceramic_atom_angstrom": 1.44, "first_layer_to_nearest_ceramic_atom": {"Al–O": {"least_angstrom": 1.79, "mean_angstrom": 2.29, "film_atoms": 14, "film_atoms_near_the_least": 9, "near_means_within_angstrom": 0.35}, "Al–Nb": {"least_angstrom": 2.87, "mean_angstrom": 3.31, "film_atoms": 14, "film_atoms_near_the_least": 7, "near_means_within_angstrom": 0.35}}, "in_the_top_angstrom_of_a_cell_of_the_bare_face": "5 O and 2 Nb", "area_angstrom2": 100.8, "film_principal_strains": [0.0664, -0.0205], "angle_as_laid_between_film_shortest_in_plane_bond_and_face_shortest_repeat_degrees": 10.1, "k_mesh": [4, 2, 1], "electron_barrier_with_HSE06_edges_eV": 0.34, "ceramic_HSE06_gap_on_its_mesh_eV": 4.18, "barrier_range_over_the_middle_atoms_eV": 0.49, "barrier_definition": "The bulk's HSE06 conduction edge, lined up on the electrostatic potential at the slab's middle atoms, less the slab's r²SCAN+rVV10 Fermi level. The range is the span of those atoms' line-ups. That span is between single sites of a thin, relaxed slab, and isn't the mean's error. In 173 test designs the innermost atoms alone moved the mean by at most about 0.25 eV.", "bulk_HSE06_and_r2SCAN_edges_seconds_on_16_CPUs": 34, "crystals": ["Nb₂O₅ is indexed in C2/c, with a = 12.775 Å, b = 4.868 Å, c = 5.549 Å, β = 105.1°, as DFT relaxed it. It started from the Crystallography Open Database's entry 1528678, which PET-MAD relaxed first."], "structure_relaxed_by_PET_MAD": {"cell_angstrom": [[-0.386, 7.371, 0.0], [-13.671, 0.0, 0.0], [0.0, 0.0, 29.105]], "elements": ["O", "O", "O", "O", "O", "O", "O", "O", "Nb", "Nb", "Nb", "Nb", "O", "O", "O", "O", "Nb", "Nb", "Nb", "Nb", "O", "O", "O", "O", "O", "O", "O", "O", "O", "O", "O", "O", "O", "O", "O", "O", "Nb", "Nb", "Nb", "Nb", "O", "O", "O", "O", "Nb", "Nb", "Nb", "Nb", "O", "O", "O", "O", "O", "O", "O", "O", "O", "O", "O", "O", "O", "O", "O", "O", "Nb", "Nb", "Nb", "Nb", "O", "O", "O", "O", "Nb", "Nb", "Nb", "Nb", "O", "O", "O", "O", "O", "O", "O", "O", "Al", "Al", "Al", "Al", "Al", "Al", "Al", "Al", "Al", "Al", "Al", "Al", "Al", "Al", "Al", "Al", "Al", "Al", "Al", "Al", "Al", "Al", "Al", "Al", "Al", "Al", "Al", "Al", "Al", "Al", "Al", "Al", "Al", "Al", "Al", "Al", "Al", "Al", "Al", "Al", "Al", "Al", "Al", "Al", "Al", "Al", "Al", "Al", "Al", "Al", "Al", "Al", "Al", "Al", "Al", "Al"], "positions_angstrom": [[-4.258, 1.034, 5.5], [-11.094, 1.034, 5.5], [-13.674, 7.089, 5.932], [-6.838, 7.089, 5.932], [-6.268, 2.934, 6.226], [-13.104, 2.934, 6.226], [-2.388, 2.813, 6.386], [-9.224, 2.813, 6.386], [-4.377, 2.632, 6.434], [-11.212, 2.632, 6.434], [-4.729, 6.618, 6.453], [-11.564, 6.618, 6.453], [-4.43, 4.895, 5.97], [-11.265, 4.895, 5.97], [-1.076, 5.018, 7.196], [-7.912, 5.018, 7.196], [-0.902, 3.211, 7.415], [-7.738, 3.211, 7.415], [-1.027, 6.946, 7.417], [-7.863, 6.946, 7.417], [-2.923, 7.046, 7.075], [-9.759, 7.046, 7.075], [-5.725, 6.429, 7.998], [-12.56, 6.429, 7.998], [-4.505, 2.026, 8.12], [-11.34, 2.026, 8.12], [-0.257, 1.318, 8.31], [-7.093, 1.318, 8.31], [-6.296, 3.811, 9.027], [-13.131, 3.811, 9.027], [-2.051, 3.158, 9.089], [-8.887, 3.158, 9.089], [-1.093, 6.174, 9.51], [-7.928, 6.174, 9.51], [-3.977, 5.498, 9.834], [-10.812, 5.498, 9.834], [-5.89, 5.501, 9.843], [-12.725, 5.501, 9.843], [-5.727, 1.869, 9.9], [-12.562, 1.869, 9.9], [-5.386, 0.139, 10.266], [-12.221, 0.139, 10.266], [-2.51, 0.739, 10.394], [-9.345, 0.739, 10.394], [-2.546, 6.375, 10.73], [-9.376, 6.36, 10.726], [-2.448, 2.75, 10.791], [-9.206, 2.688, 10.787], [-4.343, 2.78, 10.832], [-11.129, 2.688, 10.856], [-0.382, 2.132, 11.21], [-7.186, 2.067, 11.223], [-6.27, 4.992, 11.584], [-13.032, 5.099, 11.658], [-1.973, 4.467, 11.74], [-8.858, 4.435, 11.693], [-1.222, 6.97, 12.324], [-8.041, 6.911, 12.423], [-3.772, 6.303, 12.457], [-10.693, 6.41, 12.344], [-2.553, 1.935, 12.718], [-9.245, 1.768, 12.93], [-5.335, 1.254, 13.507], [-12.442, 1.169, 13.558], [-0.618, 1.341, 13.109], [-7.217, 1.257, 13.24], [-0.572, 5.038, 13.172], [-7.437, 4.948, 13.139], [-0.42, 3.309, 13.667], [-7.235, 3.19, 13.652], [-3.759, 3.614, 14.533], [-11.039, 3.721, 13.705], [-3.629, 1.621, 14.324], [-10.766, 1.883, 14.047], [-3.99, 5.53, 14.057], [-10.83, 5.631, 13.932], [-5.94, 5.512, 14.145], [-12.756, 5.653, 14.492], [-1.906, 5.62, 14.584], [-8.955, 5.254, 14.551], [-1.612, 1.093, 14.788], [-7.524, 0.905, 15.206], [-4.177, 7.124, 15.176], [-10.617, 7.44, 14.905], [-7.316, 7.098, 16.595], [-6.631, 11.797, 16.885], [-5.516, 9.13, 16.971], [-10.523, 7.394, 16.705], [-8.939, 4.856, 16.39], [-8.38, 9.63, 16.502], [-13.278, 8.073, 16.956], [-12.572, 5.492, 16.392], [-11.329, 10.235, 16.674], [-15.97, 8.624, 16.625], [-15.298, 5.824, 16.406], [-14.293, 10.669, 16.94], [-18.102, 6.497, 16.886], [-17.527, 11.078, 16.458], [-7.233, 8.613, 18.986], [-6.022, 5.99, 19.104], [-5.213, 10.712, 19.085], [-10.052, 9.11, 18.903], [-8.982, 6.481, 18.88], [-8.264, 11.254, 19.065], [-12.944, 9.657, 19.099], [-11.892, 6.954, 19.06], [-11.125, 11.764, 18.952], [-15.991, 10.186, 19.049], [-14.895, 7.527, 19.055], [-13.752, 4.932, 19.063], [-17.751, 8.065, 19.04], [-16.65, 5.404, 18.992], [-6.868, 10.213, 21.302], [-5.754, 7.58, 21.302], [-4.639, 4.948, 21.302], [-9.825, 10.74, 21.302], [-8.711, 8.107, 21.302], [-7.596, 5.474, 21.302], [-12.782, 11.266, 21.302], [-11.668, 8.634, 21.302], [-10.553, 6.001, 21.302], [-15.739, 11.793, 21.302], [-14.625, 9.16, 21.302], [-13.51, 6.527, 21.302], [-17.582, 9.687, 21.302], [-16.467, 7.054, 21.302], [-7.354, 7.054, 23.605], [-6.625, 11.793, 23.605], [-5.511, 9.16, 23.605], [-10.31, 7.58, 23.605], [-9.196, 4.948, 23.605], [-8.468, 9.687, 23.605], [-13.268, 8.107, 23.605], [-12.153, 5.474, 23.605], [-11.425, 10.213, 23.605], [-16.224, 8.634, 23.605], [-15.11, 6.001, 23.605], [-14.382, 10.74, 23.605], [-18.067, 6.527, 23.605], [-17.339, 11.266, 23.605]]}, "structure_relaxed_by_DFT": {"cell_angstrom": [[-0.386, 7.371, 0.0], [-13.671, 0.0, 0.0], [0.0, 0.0, 29.105]], "elements": ["O", "O", "O", "O", "O", "O", "O", "O", "Nb", "Nb", "Nb", "Nb", "O", "O", "O", "O", "Nb", "Nb", "Nb", "Nb", "O", "O", "O", "O", "O", "O", "O", "O", "O", "O", "O", "O", "O", "O", "O", "O", "Nb", "Nb", "Nb", "Nb", "O", "O", "O", "O", "Nb", "Nb", "Nb", "Nb", "O", "O", "O", "O", "O", "O", "O", "O", "O", "O", "O", "O", "O", "O", "O", "O", "Nb", "Nb", "Nb", "Nb", "O", "O", "O", "O", "Nb", "Nb", "Nb", "Nb", "O", "O", "O", "O", "O", "O", "O", "O", "Al", "Al", "Al", "Al", "Al", "Al", "Al", "Al", "Al", "Al", "Al", "Al", "Al", "Al", "Al", "Al", "Al", "Al", "Al", "Al", "Al", "Al", "Al", "Al", "Al", "Al", "Al", "Al", "Al", "Al", "Al", "Al", "Al", "Al", "Al", "Al", "Al", "Al", "Al", "Al", "Al", "Al", "Al", "Al", "Al", "Al", "Al", "Al", "Al", "Al", "Al", "Al", "Al", "Al", "Al", "Al"], "positions_angstrom": [[-4.258, 1.034, 5.5], [-11.094, 1.034, 5.5], [-13.674, 7.089, 5.932], [-6.838, 7.089, 5.932], [-6.268, 2.934, 6.226], [-13.104, 2.934, 6.226], [-2.388, 2.813, 6.386], [-9.224, 2.813, 6.386], [-4.377, 2.632, 6.434], [-11.212, 2.632, 6.434], [-4.729, 6.618, 6.453], [-11.564, 6.618, 6.453], [-4.43, 4.895, 5.97], [-11.265, 4.895, 5.97], [-1.076, 5.018, 7.196], [-7.912, 5.018, 7.196], [-0.902, 3.211, 7.415], [-7.738, 3.211, 7.415], [-1.027, 6.946, 7.417], [-7.863, 6.946, 7.417], [-2.923, 7.046, 7.075], [-9.759, 7.046, 7.075], [-5.725, 6.429, 7.998], [-12.56, 6.429, 7.998], [-4.505, 2.026, 8.12], [-11.34, 2.026, 8.12], [-0.257, 1.318, 8.31], [-7.093, 1.318, 8.31], [-6.296, 3.811, 9.027], [-13.131, 3.811, 9.027], [-2.051, 3.158, 9.089], [-8.887, 3.158, 9.089], [-1.093, 6.174, 9.51], [-7.928, 6.174, 9.51], [-3.977, 5.498, 9.834], [-10.812, 5.498, 9.834], [-5.89, 5.501, 9.843], [-12.725, 5.501, 9.843], [-5.727, 1.869, 9.9], [-12.562, 1.869, 9.9], [-5.386, 0.139, 10.266], [-12.221, 0.139, 10.266], [-2.51, 0.739, 10.394], [-9.345, 0.739, 10.394], [-2.545, 6.386, 10.749], [-9.381, 6.359, 10.759], [-2.443, 2.772, 10.804], [-9.215, 2.696, 10.804], [-4.348, 2.785, 10.815], [-11.142, 2.695, 10.861], [-0.383, 2.126, 11.16], [-7.178, 2.093, 11.18], [-6.259, 5.006, 11.576], [-13.03, 5.126, 11.646], [-1.982, 4.446, 11.719], [-8.85, 4.427, 11.686], [-1.252, 6.938, 12.318], [-8.044, 6.899, 12.408], [-3.78, 6.302, 12.445], [-10.691, 6.431, 12.349], [-2.559, 1.906, 12.679], [-9.237, 1.788, 12.827], [-5.357, 1.278, 13.504], [-12.45, 1.099, 13.416], [-0.625, 1.35, 13.098], [-7.211, 1.291, 13.204], [-0.577, 5.058, 13.19], [-7.424, 4.981, 13.154], [-0.426, 3.296, 13.644], [-7.274, 3.196, 13.654], [-3.681, 3.57, 14.575], [-11.059, 3.678, 13.714], [-3.624, 1.596, 14.29], [-10.775, 1.801, 13.92], [-3.907, 5.485, 14.048], [-10.85, 5.57, 13.916], [-5.88, 5.416, 14.147], [-12.744, 5.658, 14.511], [-1.86, 5.635, 14.65], [-8.97, 5.261, 14.544], [-1.568, 1.078, 14.775], [-7.504, 0.905, 15.188], [-4.146, 7.116, 15.126], [-10.596, 7.471, 14.836], [-7.335, 7.085, 16.555], [-6.626, 11.802, 16.746], [-5.554, 9.144, 16.902], [-10.487, 7.475, 16.624], [-9.009, 4.873, 16.377], [-8.418, 9.622, 16.449], [-13.251, 8.062, 16.86], [-12.433, 5.436, 16.42], [-11.33, 10.198, 16.593], [-15.965, 8.566, 16.599], [-15.219, 5.838, 16.47], [-14.303, 10.65, 16.818], [-18.104, 6.52, 16.826], [-17.438, 11.054, 16.49], [-7.219, 8.637, 18.914], [-6.046, 6.011, 18.977], [-5.232, 10.755, 18.976], [-10.042, 9.117, 18.849], [-8.985, 6.503, 18.787], [-8.278, 11.262, 18.931], [-12.962, 9.669, 19.0], [-11.878, 6.973, 18.943], [-11.16, 11.791, 18.838], [-15.986, 10.191, 18.935], [-14.875, 7.53, 18.966], [-13.76, 4.95, 18.94], [-17.766, 8.088, 18.957], [-16.655, 5.429, 18.902], [-6.878, 10.239, 21.182], [-5.764, 7.607, 21.182], [-4.649, 4.974, 21.182], [-9.835, 10.766, 21.182], [-8.721, 8.133, 21.182], [-7.606, 5.501, 21.182], [-12.792, 11.292, 21.182], [-11.678, 8.66, 21.182], [-10.563, 6.027, 21.182], [-15.749, 11.819, 21.182], [-14.635, 9.186, 21.182], [-13.52, 6.554, 21.182], [-17.592, 9.713, 21.182], [-16.477, 7.08, 21.182], [-7.364, 7.08, 23.486], [-6.635, 11.819, 23.486], [-5.521, 9.186, 23.486], [-10.32, 7.607, 23.486], [-9.206, 4.974, 23.486], [-8.478, 9.713, 23.486], [-13.278, 8.133, 23.486], [-12.163, 5.501, 23.486], [-11.435, 10.239, 23.486], [-16.234, 8.66, 23.486], [-15.12, 6.027, 23.486], [-14.392, 10.766, 23.486], [-18.077, 6.554, 23.486], [-17.349, 11.292, 23.486]]}, "notes_on_the_results": {"warnings": ["By PET-MAD's energies of known phases, these two would react, by 0.74 eV an atom. This is their contact before any new phase has grown."]}, "run_times": ["search of a film's placings with PET-MAD (140 atoms): 187 s on 16 vCPUs (AMD EPYC).", "r²SCAN+rVV10 relaxation of a slab, 5 runs (56 to 140 atoms): 37 to 541 s each on 16 vCPUs (AMD EPYC, Intel Xeon).", "r²SCAN+rVV10 levels of a slab (140 atoms): 135 s on 16 vCPUs (Intel Xeon)."]}